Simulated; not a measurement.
{"formula": "ScPt2Al4", "space_group": "Pnma", "property": "plasma frequency and Fermi velocity", "method": {"name": "r²SCAN", "program": "The DFT code and BoltzTraP2 26.3.1", "known_error": "In our tests on 28 metals, its plasma frequencies missed the measured ones by 13% in the median and were mostly too high, most of all in the magnets Fe and FeSn, at 1.7 and 2.6 times the measured."}, "notes": ["BoltzTraP2 interpolated the bands from 1425 irreducible k-points. The sums over the Fermi surface are at 300 K, without spin–orbit coupling. The plasma frequency is Drude's, unscreened. All electrons are taken to have one mean free path λ, which isn't calculated. Correlations that make electrons heavier are left out."], "values": {"plasma_frequency_eV": 4.06, "rms_fermi_velocity_1e5_m_per_s": 4.83, "resistivity_times_mean_free_path_1e-16_ohm_m2": 15.5, "lowest_plasma_frequency_eV": 2.09, "highest_plasma_frequency_eV": 5.99, "resistivity_times_mean_free_path_along_best_axis_1e-16_ohm_m2": 7.7, "resistivity_times_mean_free_path_along_worst_axis_1e-16_ohm_m2": 47.6}, "structure": {"cell": {"a": 16.756, "b": 4.171, "c": 6.669}, "sites": [["Sc", "4c", 0.1419, 0.25, 0.0249], ["Pt", "4c", 0.2162, 0.25, 0.5451], ["Pt", "4c", 0.4614, 0.25, 0.746], ["Al", "4c", 0.0671, 0.25, 0.4815], ["Al", "4c", 0.3063, 0.25, 0.2464], ["Al", "4c", 0.3145, 0.25, 0.8365], ["Al", "4c", 0.4659, 0.25, 0.3634]], "relaxed_in": "r²SCAN", "starting_structure": "a calculated one from the Alexandria database"}, "ground_state": {"method": "r²SCAN", "program": "dft", "energy_above_hull_meV_per_atom": 40, "magnetic_order": "none"}, "notes_on_the_results": {"notes": ["The plasma frequency is 5.99 eV along b, 3.04 along c and 2.09 along a, with a root mean square of 4.06. On their own k-mesh, these sums have 0.45 states per eV and atom at the Fermi level.", "The resistivity times λ is 7.70 × 10⁻¹⁶ Ω m² along b, 23.2 along c and 47.6 along a, with a harmonic mean of 15.5."]}, "run_times": {"this_property": ["r²SCAN single point with band energies, 11 runs (28 atoms, 100 k-points): from 18 s (bands at 42 k-points) to 85 s (bands at 475 k-points) on 16 vCPUs, summing to 9.1 min.", "BoltzTraP2, band interpolation and Boltzmann transport, 5 runs (28 atoms, 14 bands): from 2 s (42 irreducible k-points) to 13 s (1,425 irreducible k-points) on 4 vCPUs (AMD EPYC), summing to 27 s.", "Together these used 2.5 vCPU-hours."]}}